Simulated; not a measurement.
{"formula": "Sr3TiMoO7", "space_group": "Imm2", "property": "Bader charges", "method": {"name": "r²SCAN+U (U = 1.4 eV on Ti and 2.7 eV on Mo), with Bader's analysis of the density", "program": "our DFT code", "known_error": "In our tests on over 100 crystals, our DFT code's and VASP's mean charges of an element differed by 0.01 e in the median, and by about 0.3 e at most, in perchlorates, where our DFT code's match a calculation with all the electrons."}, "notes": ["Sites are numbered by element in the order of the structure's list, and are given only where an element's atoms differ by 0.05 e or more.", "A Bader charge is not an oxidation state: in a salt it's usually smaller, and in an alloy it also counts how the atoms share the space.", "Our own script averages the atoms' charges, and gives any maximum of the density on a bond between two like atoms of a non-metal or metalloid to those atoms.", "Electrons between the atoms, as in an electride, count as an atom's unless the density has a maximum there.", "The remaining notes are on the crystal's structure and ground state.", "r²SCAN+U can choose the wrong magnetic order, or give one to a crystal that really has none.", "With a U, an order of the d orbitals can distort a crystal far more than it really does."], "caution": "The crystal's structure or ground state is in some doubt; see the notes after the results.", "values": {"mean_charges_e": {"Sr": 1.61, "Ti": 2.36, "Mo": 2.32, "O": -1.36}, "charges_of_unlike_sites_e": {"O1": -1.41, "O2": -1.35, "O3": -1.43, "O4": -1.35, "O5": -1.27, "O6": -1.37, "O7": -1.33}, "mean_basin_volumes_Å3": {"Sr": 16.4, "Ti": 6.7, "Mo": 9.9, "O": 13.5}}, "structure": {"cell": {"a": 3.901, "b": 3.976, "c": 20.624}, "sites": [["Sr", "2a", 0, 0, 0], ["Sr", "2a", 0, 0, 0.1798], ["Sr", "2a", 0, 0, 0.3717], ["Ti", "2a", 0, 0, 0.5855], ["Mo", "2a", 0, 0, 0.7812], ["O", "2a", 0, 0, 0.491], ["O", "2a", 0, 0, 0.6808], ["O", "2a", 0, 0, 0.8819], ["O", "2b", 0, 0.5, 0.0873], ["O", "2b", 0, 0.5, 0.2807], ["O", "2b", 0, 0.5, 0.5868], ["O", "2b", 0, 0.5, 0.7806]], "relaxed_in": "r²SCAN+U (U = 1.4 eV on Ti and 2.7 eV on Mo)", "starting_structure": "a guess, made by putting other elements into another crystal's structure, and relaxing or resizing it with learned potentials"}, "ground_state": {"method": "r²SCAN+U", "program": "our DFT code", "energy_above_hull_meV_per_atom": 12, "magnetic_order": "antiferromagnetic", "kind_of_order_is_decided_in_this_method": false}, "notes_on_the_results": {"notes": ["The remaining notes are on the crystal's structure and ground state.", "The crystal's structure is within 0.1 Å of space group I4mm.", "The crystal's relaxation began in space group I4mm with 12 atoms in the primitive cell, and didn't keep that symmetry.", "The magnetic order is undecided, since the states that were compared may fill their orbitals differently.", "The crystal comes out as a metal with its U, which suits insulators: a U favours moments, and an order of charges or orbitals that would open a gap can be missed."]}, "run_times": {"this_property": ["Our DFT code, r²SCAN+U single point with Bader charges (24 atoms, 360 k-points, spin-polarised): 3.1 min on 16 vCPUs (AMD EPYC)."]}}